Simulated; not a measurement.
{"formula": "Rb2Li3Br5", "space_group": "C2/m", "property": "relaxed structure and formation energy", "method": {"name": "r²SCAN+rVV10", "program": "dft"}, "notes": ["A learned potential took the relaxation's first steps, and DFT finished it. No distortion of lower symmetry was looked for, except any that an order of spins or orbitals brings, so the crystal may be unstable against one.", "The hull is built from a list of measured and predicted phases of these elements, in the same method. Most of those were relaxed by a learned potential and then loosely by DFT, which in a few left the potential's cell as it was.", "A label such as Li1 counts that element's sites, in the structure's order.", "The formation energy is relative to bcc Rb, bcc Li and solid Br₂.", "Our list of phases has no other structure of this formula, so none was compared.", "The gap of a halide in r²SCAN+rVV10 is typically 25 to 35% too narrow, by our tests."], "structure": {"cell": {"a": 14.83, "b": 4.259, "c": 9.922, "beta": 116.35}, "sites": [["Rb", "4i", 0.183, 0, 0.7317], ["Li", "2a", 0, 0, 0], ["Li", "4i", 0.4433, 0, 0.7006], ["Br", "2d", 0, 0.5, 0.5], ["Br", "4i", 0.146, 0, 0.3049], ["Br", "4i", 0.3974, 0, 0.0625]], "relaxed_in": "r²SCAN+rVV10", "before_relaxation": {"source": "a calculated one from the Alexandria database", "space_group": "C2/m", "cell": {"a": 15.175, "b": 4.371, "c": 10.098, "beta": 115.87}, "sites": [["Rb", "4i", 0.1835, 0, 0.7329], ["Li", "2a", 0, 0, 0], ["Li", "4i", 0.4438, 0, 0.7024], ["Br", "2d", 0, 0.5, 0.5], ["Br", "4i", 0.1422, 0, 0.2963], ["Br", "4i", 0.3998, 0, 0.065]]}}, "values": {"formation_energy_eV_per_atom": -1.838, "energy_above_hull_meV_per_atom": 1, "cohesive_energy_eV_per_atom": 3.23, "band_gap_eV": 5.16, "gap_is_direct": true, "least_direct_gap_eV": 5.16, "density_g_per_cm3": 3.5, "volume_Å3_per_atom": 28.08, "magnetic_order": "none", "dimensions_of_bonding": 3, "is_polar": false, "nearest_neighbours_Å": {"Li–Br": 2.48, "Rb–Br": 3.41}, "neighbours": {"Rb": "8 Br (7 at 3.41 to 3.51 and 1 at 4.02 Å) and 3 Li (1 at 4.01 and 2 at 4.04 Å) [1 more Br at 4.73 Å]", "Li1": "6 Br (2 at 2.83 and 4 at 2.84 Å) [LiBr₆ octahedron, angles 83 to 97°]", "Li2": "4 Br (2 at 2.48 and 2 at 2.50 Å) [LiBr₄ tetrahedron, angles 104 to 117°]", "Br1": "2 Li at 2.48 Å (180° apart) and 4 Rb at 3.41 Å", "Br2": "3 Li (2 at 2.50 and 1 at 2.83 Å, the nearest two 117° apart) and 3 Rb (2 at 3.45 and 1 at 4.02 Å)", "Br3": "3 Li (1 at 2.48 and 2 at 2.84 Å) and 3 Rb (1 at 3.41 and 2 at 3.51 Å)"}, "shortest_distances_of_other_pairs_Å": {"Li–Li": 3.44}, "lowest_mixture_of_other_formulas": [{"formula": "Rb2LiBr3", "space_group": "Pnma", "share_of_atoms": 0.6, "formation_energy_eV_per_atom": -1.908, "structure_is_from": "Alexandria"}, {"formula": "LiBr", "space_group": "Fm-3m", "share_of_atoms": 0.4, "formation_energy_eV_per_atom": -1.736, "structure_is_from": "the Materials Project"}], "energy_above_that_mixture_meV_per_atom": 1}, "notes_on_the_results": {"notes": ["Through its 6 Br, Li1 shares edges with 6 Li. Through its 4 Br, Li2 shares edges with 2 Li, and corners with 3 Li (Li–Br–Li 117 to 180°). That count leaves out Rb.", "The relaxed crystal is itself among the listed phases, one built by analogy.", "No moments survive from a start with parallel spins.", "The band gap is direct, at Γ."], "on_the_method": {"known_error": "On compounds with a large volume per atom in our tests, it missed measured formation enthalpies by 0.06 eV per atom and volumes by 1.7% on average. Its competing phases and elements may have used any of our builds. Put on one zero, their energies agreed within 0.13 meV per atom in nine of ten, but about one magnetic run in fifty ended in another state."}}, "run_times": {"relaxation_and_ground_state": ["The learned potential PET-MAD, first guess at the structure, which DFT may not use (10 atoms): 11 s on 4 vCPUs (AMD EPYC).", "r²SCAN+rVV10 single point (10 atoms, 36 k-points, spin-polarised): 12 s on 4 vCPUs (Intel Xeon).", "r²SCAN+rVV10 single point (10 atoms, 144 k-points): 8 s on 16 vCPUs (Intel Xeon).", "r²SCAN+rVV10 relaxation (10 atoms, 36 k-points, 5 steps): 3 s on 16 vCPUs (AMD EPYC).", "r²SCAN+rVV10 single point with band energies (10 atoms, 36 k-points, bands at 85 k-points): 7 s on 16 vCPUs (Intel Xeon).", "r²SCAN+rVV10 single point with band energies (10 atoms, 36 k-points, bands at 5 k-points): 18 s on 4 vCPUs (Intel Xeon).", "Together these used 7.5 vCPU-minutes."]}}